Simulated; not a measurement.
{"formula": "CoNi14As", "space_group": "Amm2", "property": "plasma frequency and Fermi velocity", "method": {"name": "r²SCAN", "program": "The DFT code and BoltzTraP2 26.3.1", "known_error": "In our tests on 28 metals, its plasma frequencies missed the measured ones by 13% in the median and were mostly too high, most of all in the magnets Fe and FeSn, at 1.7 and 2.6 times the measured."}, "notes": ["BoltzTraP2 interpolated the bands from 3848 irreducible k-points. The sums over the Fermi surface are at 300 K, without spin–orbit coupling. The plasma frequency is Drude's, unscreened. All electrons are taken to have one mean free path λ, which isn't calculated. Correlations that make electrons heavier are left out.", "These are the figures of the magnetic order that is given, and can change much with that order.", "The remaining notes are on the crystal's structure and ground state.", "r²SCAN puts the magnetic metals Cr, Fe and Co too low in energy beside many of their compounds, so one that has been made can seem unstable, most of all where that element is among its competing phases.", "r²SCAN can give a metal moments that are too large, or that the real one lacks, and can choose the wrong order."], "structure": {"cell": {"a": 8.099, "b": 4.941, "c": 8.578}, "sites": [["Co", "2a", 0, 0, 0], ["Ni", "2b", 0.5, 0, 0.1689], ["Ni", "2b", 0.5, 0, 0.6694], ["Ni", "4c", 0.2524, 0, 0.336], ["Ni", "4c", 0.2521, 0, 0.837], ["Ni", "4d", 0, 0.2489, 0.7521], ["Ni", "4e", 0.5, 0.2494, 0.4192], ["Ni", "8f", 0.2513, 0.2484, 0.0863], ["As", "2a", 0, 0, 0.5016]], "relaxed_in": "r²SCAN", "starting_structure": "a calculated one from the Alexandria database"}, "values": {"plasma_frequency_eV": 3.87, "rms_fermi_velocity_1e5_m_per_s": 2.41, "resistivity_times_mean_free_path_1e-16_ohm_m2": 10.5, "lowest_plasma_frequency_eV": 3.82, "highest_plasma_frequency_eV": 3.94, "resistivity_times_mean_free_path_along_best_axis_1e-16_ohm_m2": 9.3, "resistivity_times_mean_free_path_along_worst_axis_1e-16_ohm_m2": 13.8, "spin_polarisation_of_current_percent": 45}, "ground_state": {"method": "r²SCAN", "program": "dft", "energy_above_hull_meV_per_atom": 53, "magnetic_order": "ferromagnetic"}, "notes_on_the_results": {"notes": ["The plasma frequency is 3.94 eV along b, 3.84 along c and 3.82 along a, with a root mean square of 3.87.", "The resistivity times λ is 9.30 × 10⁻¹⁶ Ω m² along c, 9.42 along b and 13.8 along a, with a harmonic mean of 10.5.", "The mean plasma frequency is 3.29 eV for the majority spin and 2.03 eV for the minority spin, which add in squares. In these sums the two spins have 0.18 and 0.88 states per eV and atom, with root-mean-square velocities of 4.99 and 1.39 × 10⁵ m/s. With one relaxation time, the current's spin polarisation is 45%, in favour of the majority spin."]}, "run_times": {"this_property": ["r²SCAN single point with band energies, 33 runs (16 atoms, 1,296 k-points, spin-polarised): from 74 s (bands at 90 k-points) to 6.3 min (bands at 257 k-points) on 16 vCPUs, summing to 1.8 h.", "BoltzTraP2, band interpolation and Boltzmann transport, 4 runs (16 atoms, 27 bands): from 11 s (90 irreducible k-points) to 25 s (1,379 irreducible k-points) on 4 vCPUs (Intel Xeon), summing to 67 s.", "BoltzTraP2, band interpolation and Boltzmann transport (16 atoms, 27 bands, 3,848 irreducible k-points): 81 s on 32 vCPUs (AMD EPYC).", "Together these used 30 vCPU-hours."]}}